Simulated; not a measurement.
{"material": "amorphous Si₂₃Te₇₇", "nominal_atomic_percent": {"Si": 23.0, "Te": 77.0}, "how_its_cells_were_made": "A learned potential (a NEP) cooled 6 melts of about 100 atoms (starting temperature 1200 K) at 0.7 K/ps, under 0.3 GPa, and another, PET-MAD, annealed them. VASP, in r²SCAN+rVV10 without spin, then relaxed each glass's atoms and volume at 0 K. The melts were cooled under a load, which was chosen to bring six trial glasses near their measured densities. So fast a quench leaves more disorder than a real glass has, and the composition may really crystallise or unmix.", "cell": "Number 5 of 6. One cell's values scatter about the glass's.", "atoms_in_the_cell": {"Si": 23, "Te": 77}, "structure": {"method": "A learned potential's quench, last relaxed in r²SCAN+rVV10 by our DFT code.", "cubic_cell_side_angstrom": 15.363, "positions_angstrom": {"Si": [[6.38, 12.02, 6.42], [11.14, 4.28, 10.45], [4.5, 15.16, 2.21], [6.62, 11.92, 12.76], [4.98, 7.89, 5.01], [15.16, 2.08, 12.66], [0.6, 8.25, 14.15], [14.25, 2.99, 4.03], [9.83, 10.25, 11.87], [2.76, 2.98, 10.74], [8.16, 4.93, 0.08], [1.51, 0.94, 3.08], [7.33, 1.4, 0.61], [9.85, 13.58, 6.53], [8.33, 15.14, 7.34], [12.08, 8.09, 9.85], [2.87, 11.12, 12.05], [11.74, 3.14, 14.05], [13.0, 11.93, 7.01], [4.01, 7.28, 15.05], [2.61, 0.7, 5.16], [1.22, 9.72, 0.47], [9.32, 2.79, 7.84]], "Te": [[5.63, 7.02, 13.08], [4.26, 11.78, 5.01], [8.14, 1.38, 13.56], [14.58, 15.13, 13.53], [8.41, 1.78, 5.72], [12.37, 10.47, 5.02], [8.19, 3.32, 2.0], [0.36, 8.67, 2.61], [13.55, 7.58, 14.48], [14.18, 3.85, 14.18], [1.35, 7.18, 6.3], [2.19, 3.1, 1.87], [0.07, 4.76, 2.72], [1.86, 6.09, 14.58], [11.81, 3.55, 4.22], [9.83, 8.08, 8.78], [6.29, 4.36, 13.82], [12.27, 10.23, 11.25], [10.4, 5.33, 14.31], [4.83, 1.37, 0.3], [8.49, 12.11, 4.99], [5.47, 2.43, 8.49], [5.19, 9.99, 11.82], [6.32, 5.74, 5.16], [8.66, 12.43, 11.35], [12.09, 11.83, 14.66], [6.04, 9.71, 3.74], [14.09, 13.6, 11.32], [10.93, 12.31, 8.42], [9.15, 0.86, 9.45], [10.14, 14.85, 14.0], [5.04, 5.98, 1.64], [6.05, 13.2, 1.86], [8.99, 6.31, 5.43], [2.94, 11.94, 9.66], [2.28, 13.83, 6.29], [8.69, 8.08, 11.29], [8.65, 4.54, 10.99], [0.91, 4.51, 9.91], [2.95, 6.73, 4.02], [12.45, 6.25, 4.47], [3.3, 0.89, 9.51], [11.5, 2.11, 11.76], [7.78, 4.76, 8.36], [9.88, 9.89, 14.43], [13.76, 11.93, 3.15], [1.11, 9.3, 11.87], [4.9, 4.35, 10.41], [2.3, 2.97, 6.22], [14.38, 0.77, 2.84], [11.52, 1.21, 0.32], [14.8, 10.78, 8.38], [11.7, 13.11, 1.72], [8.14, 14.94, 2.17], [11.6, 3.86, 7.99], [10.23, 6.99, 2.98], [12.72, 6.08, 11.27], [13.91, 14.17, 6.33], [7.5, 7.17, 1.18], [2.22, 14.22, 1.85], [3.16, 6.26, 8.21], [6.2, 14.01, 8.01], [2.26, 2.41, 13.13], [13.34, 9.32, 1.33], [5.02, 0.89, 4.42], [0.26, 11.94, 15.19], [3.74, 9.71, 0.3], [4.03, 8.92, 7.24], [14.73, 2.22, 10.17], [14.94, 2.81, 6.45], [0.7, 13.69, 9.36], [6.57, 9.99, 7.93], [13.64, 8.24, 7.89], [7.59, 11.4, 15.08], [2.84, 12.99, 13.75], [11.51, 14.89, 5.12], [5.28, 13.97, 12.49]]}}, "density": {"method": "The volume that VASP's r²SCAN+rVV10 gave after the learned potential's quench.", "known_error": "It was about 4% under the measured density in 32 chalcogenide glasses and films.", "g_per_cm3": 4.8}, "thermal_conductivity": {"method": "Calculated by the harmonic theory of Allen and Feldman, in r²SCAN+rVV10 without spin, by our plane-wave PAW DFT code. That relaxed the cell's atoms again at its volume, to 0.003 eV/Å, and found its force constants by perturbation theory, at 300 eV and Γ. They were interpolated to 4×4×4 wavevectors, with the long-ranged forces of the Born charges. A mode's diffusivity sums its couplings to the others by the heat flux, and we gave that sum's delta function a Gaussian's standard deviation of 0.3 meV, which is four spacings of the lower half of the modes. The modes have Bose–Einstein statistics, and the structure is frozen at every temperature. Anharmonicity, the long free paths of sound waves, any electrons' heat and a film's interfaces are left out.", "known_error": "It usually reads low, and it failed its check on changes. For about 35 chalcogenide glasses and films at room temperature, it gave a median of about 0.75 of the measured value, and 0.6 to 1.15 for eight in ten. Most bulk selenides read about 0.7, as did Ge₂Sb₂Te₅, the best-measured film, while one laboratory's films and two Te-rich glasses mostly read high. It followed the changes among bulk Ge–Ga–Se glasses, but among like tellurides it did worse than assuming none. Other temperatures are unchecked, and many such glasses soften or crystallise below 600 K.", "at_300_k_w_per_m_k": 0.113, "along_x_y_and_z_at_300_k_w_per_m_k": [0.139, 0.105, 0.0962], "by_temperature_w_per_m_k": {"100 K": 0.105, "150 K": 0.109, "200 K": 0.111, "250 K": 0.113, "300 K": 0.113, "400 K": 0.114, "500 K": 0.114, "600 K": 0.115}}, "dielectric_response": {"method": "Perturbation theory in r²SCAN+rVV10 by our DFT code, on one shifted k-point, with the ions' part from the harmonic modes at Γ. One soft mode can dominate that part in a cell.", "known_error": "These weren't checked against measurements, and defect levels in a quenched cell's gap can inflate them. In 99 chalcogenide cells the electronic constant was a median 6% above that of a method in VASP, and the static one 9%. In this cell, the program warned that the k-points may be too few for this response.", "electronic_dielectric_constant": 11.9, "static_dielectric_constant": 21.6, "mean_born_charges_e": {"Si": 1.99, "Te": -0.6}}, "run_times": ["r²SCAN+rVV10 relaxation, perturbation theory with a field and Allen–Feldman sums in our DFT code (100 atoms): 2,955 s on 16 vCPUs (AMD EPYC)."]}